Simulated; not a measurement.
{"formula": "C6H20Br2N2O2", "space_group": "P-1", "property": "relaxed structure and formation energy", "method": {"name": "r²SCAN+rVV10", "program": "dft", "known_error": "On molecular and organic crystals with hydrogen in our tests, none with a Hubbard U, it put 14 formation energies 0.1 eV per atom below their measured enthalpies, and made volumes 5% too small, on average. Its competing phases and elements may have used any of our builds. Put on one zero, their energies agreed within 0.13 meV per atom in nine of ten, but about one magnetic run in fifty ended in another state."}, "notes": ["The hull is built from a list of measured and predicted phases of these elements, in the same method. Most of those were relaxed by a learned potential and then loosely by DFT, which in a few left the potential's cell as it was.", "The formation energy leaves out zero-point energy, which matters with so much hydrogen, and in our tests those of compounds rich in N–H bonds lay 0.06 to 0.19 eV per atom below their measured enthalpies.", "The cohesive energy is relative to free atoms, and not to free molecules.", "An organic compound can lie far above the hull and still keep, since its bonds change only over high barriers.", "The groups are judged by their atoms' distances, and leave out bonds to metals.", "A label such as C1 counts that element's sites, in the structure's order.", "The formation energy is relative to graphite, H₂ molecules, O₂ molecules, N₂ molecules and solid Br₂.", "Our list of phases has no other structure of this formula, so none was compared.", "In a crystal of molecules, the gap in r²SCAN+rVV10 was typically 35 to 45% narrower than by G₀W₀ in our tests."], "structure": {"cell": {"a": 6.272, "b": 6.739, "c": 7.058, "alpha": 71.04, "beta": 87.65, "gamma": 86.34}, "sites": [["C", "2i", 0.116, 0.4745, 0.3285], ["C", "2i", 0.1334, 0.2678, 0.8967], ["C", "2i", 0.2105, 0.3996, 0.5348], ["H", "2i", 0.0307, 0.3511, 0.2996], ["H", "2i", 0.0029, 0.2265, 1.0069], ["H", "2i", 0.0449, 0.7812, 0.3239], ["H", "2i", 0.2224, 0.3937, 0.9152], ["H", "2i", 0.2426, 0.5238, 0.2149], ["H", "2i", 0.2263, 0.9203, 0.5033], ["H", "2i", 0.2401, 0.1311, 0.9063], ["H", "2i", 0.2994, 0.5208, 0.564], ["H", "2i", 0.3161, 0.2602, 0.5508], ["H", "2i", 0.3104, 1.0245, 0.2885], ["O", "2i", 0.1815, 0.9648, 0.3632], ["N", "2i", 0.0396, 0.3423, 0.6938], ["Br", "2i", 0.3867, 0.7922, 0.8042]], "relaxed_in": "r²SCAN+rVV10", "before_relaxation": {"source": "a measured one from the Crystallography Open Database", "space_group": "P-1", "cell": {"a": 6.297, "b": 7.018, "c": 7.214, "alpha": 71.54, "beta": 86.62, "gamma": 85.54}, "sites": [["C", "2i", 0.1103, 0.4689, 0.3291], ["C", "2i", 0.1381, 0.2748, 0.8819], ["C", "2i", 0.2067, 0.3955, 0.5259], ["H", "2i", 0.0331, 0.3629, 0.3096], ["H", "2i", 0.0342, 0.2098, 0.9796], ["H", "2i", 0.0362, 0.7523, 0.3246], ["H", "2i", 0.1872, 0.3869, 0.9129], ["H", "2i", 0.2225, 0.5027, 0.2283], ["H", "2i", 0.243, 0.91, 0.481], ["H", "2i", 0.2564, 0.1808, 0.8788], ["H", "2i", 0.2934, 0.4979, 0.5406], ["H", "2i", 0.2991, 0.2759, 0.535], ["H", "2i", 0.325, 0.973, 0.293], ["O", "2i", 0.2136, 0.9305, 0.3622], ["N", "2i", 0.0403, 0.3473, 0.6882], ["Br", "2i", 0.3828, 0.7878, 0.8043]]}}, "values": {"formation_energy_eV_per_atom": -0.406, "energy_above_hull_meV_per_atom": 100, "cohesive_energy_eV_per_atom": 3.88, "band_gap_eV": 5.47, "gap_is_direct": false, "least_direct_gap_eV": 5.48, "density_g_per_cm3": 1.84, "volume_Å3_per_atom": 8.8, "magnetic_order": "none", "covalent_groups_of_non_metals_per_formula_unit": {"C6H16N2": 1, "H2O": 2}, "dimensions_of_bonding": 0, "is_polar": false, "nearest_neighbours_Å": {"H–O": 0.98, "H–N": 1.06, "C–H": 1.09, "H–Br": 2.27}, "neighbours": {"C1 and C3": "2 H at 1.09 Å (109° apart), 1 N at 1.49 Å and 1 C at 1.51 Å (N–C–C 111°)", "C2": "3 H at 1.09 Å and 1 N at 1.49 Å", "H1, H2, H4, H5, H7, H8 and H9": "1 C at 1.09 Å", "H3": "1 N at 1.06 Å, facing 1 O at 1.65 Å (N–H···O 177°)", "H6 and H10": "1 O at 0.98 Å, facing 1 Br at 2.27 to 2.29 Å (O–H···Br 162 to 169°)", "O": "2 H at 0.98 Å (103° apart)", "N": "1 H at 1.06 Å and 3 C at 1.49 Å", "Br": "2 H at 2.27 and 2.29 Å (97° apart)"}, "lowest_mixture_of_other_formulas": [{"formula": "NH4Br", "space_group": "P-43m", "share_of_atoms": 0.375, "formation_energy_eV_per_atom": -0.6, "structure_is_from": "the Materials Project"}, {"formula": "CH4", "space_group": "I-43m", "share_of_atoms": 0.312, "formation_energy_eV_per_atom": -0.258, "structure_is_from": "the Materials Project"}, {"formula": "H2O", "space_group": "R-3", "share_of_atoms": 0.188, "formation_energy_eV_per_atom": -1.067, "structure_is_from": "the Materials Project"}, {"formula": "C", "share_of_atoms": 0.125}], "energy_above_that_mixture_meV_per_atom": 100}, "measured": ["Measured at an unlisted temperature: a = 6.297 Å, b = 7.018 Å, c = 7.214 Å, α = 71.54°, β = 86.62° and γ = 85.54° (Sun, Acta Crystallographica E, 2012; COD 2235021). The relaxed volume is 6.6% smaller. In the measured cell, the relaxed fractional coordinates put the farthest atom 0.36 Å from its measured place.", "Measured: volume 9.42 Å³/atom (293 K, diffraction)."], "notes_on_the_results": {"notes": ["DFT reaches this structure both by itself and after a learned potential has taken the relaxation's first steps. No distortion of lower symmetry was looked for, except any that an order of spins or orbitals brings, so the crystal may be unstable against one.", "Its volume ends 7% smaller than in the measured structure from which it began. The calculation leaves out thermal and zero-point expansion.", "The strongest bonds, judged by their lengths, form separate C₆H₁₆N₂ and H₂O groups and single Br atoms, and the shortest contact between those is H–O at 1.65 Å. Between atoms other than H it is O–N at 2.71 Å.", "The relaxed crystal is itself among the listed phases, and the Materials Project or the COD lists a sample in its space group.", "No moments survive from a start with parallel spins.", "The band gap is indirect, from the zone-boundary point k = (0.5, 0, 0) to Γ. The least direct gap lies at Γ. Here k is in the reciprocal axes of the conventional cell."]}, "run_times": {"relaxation_and_ground_state": ["The learned potential PET-MAD, first guess at the structure, which DFT may not use (32 atoms): 16 s on 4 vCPUs (Intel Xeon).", "r²SCAN+rVV10 single point, 2 runs (32 atoms, 36 k-points, spin-polarised): 5 to 8 s each on 16 vCPUs (AMD EPYC).", "r²SCAN+rVV10 relaxation, 4 runs (32 atoms): from 11 s (36 k-points, 10 steps) to 13 s (144 k-points, 2 steps) on 16 vCPUs (AMD EPYC), summing to 48 s.", "r²SCAN+rVV10 single point with band energies, 2 runs (32 atoms, 36 k-points): 6 s (bands at 14 k-points) and 10 s (bands at 101 k-points) on 16 vCPUs (AMD EPYC).", "Together these used 22 vCPU-minutes."]}}